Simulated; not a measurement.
{"formula": "NiPd3Se8", "space_group": "C2/m", "property": "plasma frequency and Fermi velocity", "method": {"name": "r²SCAN+rVV10", "program": "The DFT code and BoltzTraP2 26.3.1", "known_error": "In our tests on 28 metals, its plasma frequencies missed the measured ones by 13% in the median and were mostly too high, most of all in the magnets Fe and FeSn, at 1.7 and 2.6 times the measured."}, "notes": ["BoltzTraP2 interpolated the bands from 1859 irreducible k-points. The sums over the Fermi surface are at 300 K, without spin–orbit coupling. The plasma frequency is Drude's, unscreened. All electrons are taken to have one mean free path λ, which isn't calculated. Correlations that make electrons heavier are left out."], "structure": {"cell": {"a": 9.824, "b": 7.406, "c": 8.073, "beta": 127.48}, "sites": [["Ni", "2a", 0, 0, 0], ["Pd", "2b", 0, 0.5, 0], ["Pd", "4f", 0.25, 0.25, 0.5], ["Se", "4i", 0.1994, 0, 0.6671], ["Se", "4i", 0.2886, 0, 0.3199], ["Se", "8j", 0.049, 0.2399, 0.8406]], "relaxed_in": "r²SCAN+rVV10", "starting_structure": "a calculated one from the Alexandria database"}, "values": {"plasma_frequency_eV": 4.01, "rms_fermi_velocity_1e5_m_per_s": 5.55, "resistivity_times_mean_free_path_1e-16_ohm_m2": 18.0, "lowest_plasma_frequency_eV": 3.73, "highest_plasma_frequency_eV": 4.24, "resistivity_times_mean_free_path_along_best_axis_1e-16_ohm_m2": 16.8, "resistivity_times_mean_free_path_along_worst_axis_1e-16_ohm_m2": 19.5}, "ground_state": {"method": "r²SCAN+rVV10", "program": "dft", "energy_above_hull_meV_per_atom": 7, "magnetic_order": "none"}, "notes_on_the_results": {"notes": ["The plasma frequency is 4.24 eV along b, 4.04 at 14° from c and 3.73 at 14° from the normal to the bc plane, with a root mean square of 4.01. On their own k-mesh, these sums have 0.39 states per eV and atom at the Fermi level.", "The resistivity times λ is 16.8 × 10⁻¹⁶ Ω m² along b, 17.8 at 14° from c and 19.5 at 14° from the normal to the bc plane, with a harmonic mean of 18.0."]}, "run_times": {"this_property": ["r²SCAN+rVV10 single point with band energies, 8 runs (12 atoms, 189 k-points): from 17 s (bands at 94 k-points) to 65 s (bands at 728 k-points) on 16 vCPUs (AMD EPYC), summing to 5.5 min.", "BoltzTraP2, band interpolation and Boltzmann transport, 4 runs (12 atoms, 8 bands): from 9 s (94 irreducible k-points) to 28 s (1,859 irreducible k-points) on 4 vCPUs (AMD EPYC), summing to 56 s.", "Together these used 92 vCPU-minutes."]}}